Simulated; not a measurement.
{"formula": "Ba2FeMoO6", "space_group": "Immm", "property": "magnetic ordering temperature, exchange couplings and magnons", "method": {"name": "r²SCAN+U (U = 2.5 eV on Fe and 2.7 eV on Mo) fit to collinear orders' energies, with a classical Monte Carlo", "program": "The DFT code and UppASD 6.0.2", "known_error": "On oxides and fluorides with a U it was mostly too low, and came within a quarter of the measured ordering temperature for 7 of 9 in our first test but only 1 of 11 in a second, where it gave 0.1 to 2 times the measured one, and it was far too high for a ferromagnetic iodide."}, "notes": ["These values belong to the calculated collinear order, which may well not be the real one, and another order would have others.", "The couplings are from the energies of collinear orders, with the relaxed crystal held. 14 runs were made, in cells of up to 40 atoms. The k-meshes have 32 to 64 points.", "The model leaves out anisotropy, which can hold a collinear order against a small gain.", "The Curie–Weiss temperature is much rougher than an ordering temperature, and can have the wrong sign where couplings compete.", "A coupling's neighbours are the number of such pairs that an atom of its first site has, on average.", "With the same couplings, quantum spins S would have mean-field and Curie–Weiss temperatures (S + 1)/S times as large as these classical ones.", "With a U the couplings and magnons may still be too strong. Classical spins order too low, which can hide that in the temperature.", "The remaining notes are on the crystal's structure and ground state.", "In our tests on oxides, the gap in r²SCAN with a U missed measured ones by 0.5 eV on average, and was about as often too wide as too narrow.", "r²SCAN+U can choose the wrong magnetic order, or give one to a crystal that really has none.", "With a U, an order of the d orbitals can distort a crystal far more than it really does."], "caution": "Some of these results are doubtful; see the notes after them.", "structure": {"cell": {"a": 5.689, "b": 5.765, "c": 8.213}, "sites": [["Ba", "4i", 0, 0, 0.2482], ["Fe", "2b", 0, 0.5, 0.5], ["Mo", "2d", 0.5, 0, 0.5], ["O", "4j", 0.5, 0, 0.2654], ["O", "8n", 0.2394, 0.2631, 0]], "relaxed_in": "r²SCAN+U (U = 2.5 eV on Fe and 2.7 eV on Mo)", "starting_structure": "a measured one from the Crystallography Open Database"}, "values": {"neel_temperature_K": 15, "mean_field_temperature_K": 27, "curie_weiss_temperature_K": -34, "model_keeps_the_order": false, "magnon_bandwidth_meV": null, "mean_spins_with_what_they_induce_μB": {"Fe": 4.0}, "chief_couplings": [{"pair": "Fe–Fe", "distance_Å": 5.69, "neighbours": 2, "spins": "opposed", "J_meV": -1.0}, {"pair": "Fe–Fe", "distance_Å": 5.77, "neighbours": 2, "spins": "parallel", "J_meV": -0.91}, {"pair": "Fe–Fe", "distance_Å": 5.77, "neighbours": 8, "spins": "half opposed", "J_meV": 0.24}, {"pair": "Fe–Fe", "distance_Å": 8.1, "neighbours": 4, "spins": "opposed", "J_meV": -1.71}]}, "measured": ["The measured Curie temperature of its Fe atoms is 308 K, by SQUID magnetometry, on a polycrystal (Wojcik et al., arXiv:cond-mat/0406161, 2004)."], "ground_state": {"method": "r²SCAN+U", "program": "dft", "energy_above_hull_meV_per_atom": 0, "magnetic_order": "antiferromagnetic"}, "notes_on_the_results": {"notes": ["They are fitted to E = −Σ J e·e over pairs of unit vectors, so a positive J favours parallel spins. There are 5 couplings, out to 8.1 Å, which take in those of longer bonds. The fit misses the energies by 0.07 meV per spin, where those energies span 9.8 meV per spin.", "All of one atom's couplings add up to: Fe +7.03 meV. In such a sum each counts as positive where it favours this order. In the model, parallel spins lie 7.9 meV per spin above this order, with the structure held.", "Cooled in UppASD, the model ends in a spiral or canted state, 0.02 meV per spin below this order. That gain is 0.6% of the cooled state's energy. In that state the Fe–Fe pairs at 5.77 Å that are parallel in this order have a mean cosine of +0.45, and the Fe–Fe pairs at 5.77 Å that are opposed in this order have a mean cosine of −0.09. The gain is under twice what the fit misses its own energies by, so it doesn't show which state is really lower.", "In a classical Monte Carlo (UppASD) the cooled state orders at 15 K, against 27 K in mean field. That state isn't the collinear order that was calculated, but is nearly level with it and has no net moment either, so its temperatures are taken for the crystal's. Its layers or chains are hardly coupled, or their couplings cancel, and a lone layer or chain of such spins never quite orders. So the Monte Carlo's figure is only an estimate: the temperature at which the order spreads across the finite sample that was simulated, or across one of its layers. Whether and where the real crystal orders would depend on its anisotropy and on quantum fluctuations, which are left out.", "The remaining notes are on the crystal's structure and ground state.", "The crystal's structure is within 0.1 Å of space group Fm-3m.", "The crystal's relaxation began in space group Fm-3m with 10 atoms in the primitive cell, and didn't keep that symmetry."]}, "run_times": {"this_property": ["r²SCAN+U single point, 14 runs (spin-polarised): from 14 s (20 atoms, 64 k-points) to 1.9 min (40 atoms, 32 k-points) on 16 vCPUs, summing to 17 min.", "UppASD, classical Heisenberg Monte Carlo temperature scan with the model's ground state and spin waves (2 spins and 16 couplings per cell, supercells of some thousands of spins): 2.6 min on 16 vCPUs (AMD EPYC).", "Together these used 5.2 vCPU-hours."]}}